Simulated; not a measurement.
{"property": "hyperfine couplings of a paramagnetic defect, as ESR and ENDOR would see them", "host": "silicon", "formula": "Si", "defect": "Fe on a site of Si", "symbol": "Fe_Si", "charge": -1, "spin_S": "5/2", "method": "Every coupling is calculated by DFT, and not measured, in the plane-wave PAW program VASP 6.6.1 (a patched build), with the tensors as in Szász, Hornos, Marsman and Gali (Phys. Rev. B 88, 075202). Each is under its method's name: the screened hybrid HSE06; DD-PBE0, an unscreened hybrid with a share of 1/ε∞ = 0.089 of exact exchange (with ε∞ from HSE06 in our DFT code); the meta-GGA r²SCAN; or the GGA PBEsol. With less exact exchange a trapped carrier tends to spread further. The cell has 216 sites, on r²SCAN's lattice from our DFT code, with the Γ point alone, a cutoff of 400 eV and the PAW files Fe_pv and Si_GW. The starting structure and the spin came from an earlier search over sites, shapes and spins, in r²SCAN and HSE06 in our DFT code. HSE06 relaxed it at that spin, aiming at forces under 0.05 eV/Å. Each method was then made self-consistent at that one structure and spin, from HSE06's orbitals. To show the one k-point's error, which is probably smaller in the hybrids, PBEsol was also run on a 2×2×2 Monkhorst–Pack mesh. The contact term includes VASP's perturbative term for the core's polarisation at Fe, which VASP finds with a GGA's potential in every method. It leaves out the frozen core's polarisation at Si. No zero-field splitting is given, since this method can't give one for spins on heavier atoms or on separate anions. The calculation is scalar-relativistic, with no spin–orbit coupling, and so has no g shift and no orbital term. It has no vibrations either. Nuclear spins, moments and abundances are from EasySpin's table, after Stone (IAEA INDC(NDS)-0658 and 0650).", "lab_check": "For transition-metal guests' own nuclei, the method missed its check against 28 measured couplings: HSE06's median error in a coupling's size was 39%, with 8 within 30%. DD-PBE0's was 39%, r²SCAN's 51% and PBEsol's 48%. Even the 16 d³ and d⁵ ions of V to Fe, which have little orbital moment, were all too small in size in HSE06, by 30 to 57%. The 5 d⁷ and d⁸ ions of Co, Ni and Cu, whose orbital term is left out, were all too large, by 15 to 216%. For nuclei other than transition-metal guests' own, the method passed its check against 73 measured couplings of 45 centres: HSE06's median error in a coupling's size was 7%, with 65 within 30%. DD-PBE0's was 7%, r²SCAN's 10% and PBEsol's 19%. HSE06's median error in 16 measured quadrupole couplings' sizes was 8%, and 58 of 71 centres had the point group of their source's model. Signs weren't checked, and many of the measured values were read from abstracts or from others' tables. Another 8 measured centres have no finished calculation.", "known_error": "In tests in HSE06 on a few centres, the largest coupling of the atom with the most spin changed by up to 7% in a cell twice as large (5 centres, in SiC, AlN, Si₃N₄ and HfO₂), by up to 3% with a higher cutoff and finer grids (9 centres), and by under 1% when relaxed further (10). In the first two of those tests, weaker couplings changed by up to 11% and 6%. All of those were at the Γ point. For five more centres in smaller cells of InGaZnO₄, In₂O₃ and ZnO, three of them at a mean-value point, the higher cutoff and finer grids changed none by over 4%. In narrower gaps the spin reaches further, and the errors are larger: for Se⁺ in Si, in PBEsol, 512 sites on a mesh changed the nearest Si's coupling by about 20%, and a weaker one by over a factor of two. Each PAW file was tested on a few small radicals or free ions, against all-electron X2C in PySCF in the same functional, with the coupling's operator by our own code. Each isotope below has VASP's error in a for the worst test with s-like spin, and for the worst with pure p or d spin, whose a comes from polarisation alone, where there was such a test. Those errors are percentages of the all-electron HSE06 value, and a positive one lies on the side away from zero. With p or d spin, much of r²SCAN's and PBEsol's difference from HSE06 in a is this error in the core's treatment, so b and the atoms' spins compare the functionals more fairly. The field gradients weren't tested in that way. Quadrupole couplings of B, Zn, Ga, Ge and In may be somewhat off. Searching 47 defects again, with three times the random moves, found a state that was over 0.1 eV lower at 5 of their 154 stable charges (3%), all in oxides.", "definitions": "Couplings are for H = S·A·I, with the state's whole spin S, and include the sign of the isotope's magnetic moment. The isotropic part a is the contact term. The axial part b is half of the dipolar principal value of largest size, so an axial tensor has a + 2b along its axis and a − b across it. At g = 2, 28.0 MHz splits a line by 1 mT. Vzz is the electric field gradient's principal value of largest size, and η is |Vxx − Vyy|/|Vzz|. In the methods other than HSE06, b and Vzz are from the principal values whose axes lie nearest to HSE06's. An atom's spin is the net spin, in electrons, of all the space that is nearer to it than to any other atom, so a vacancy's is shared among its neighbours. The parts by angular momentum are those within its PAW sphere, which misses much of a diffuse orbital and can take in some of a neighbour's. Places are in Å from the defect's middle. They and the axes are in the Cartesian frame of the primitive cell below. A small v is a vacancy.", "notes": ["Another state, with S = 3/2, was relaxed too, and in HSE06 lies 0.26 eV above this one.", "In PBEsol a level is partly filled, or a filled one lies above an empty one, so there the state isn't a gapped ground state at this spin.", "Spin lies in the d shell of Fe. Except in high-spin d⁵ and octahedral d³, the missing orbital term can change its couplings by up to a factor of three, or even their sign."], "structure_in_HSE06": {"in_words": "One Fe lies on a 4-fold site of Si, with 4 Si at 2.39 Å.", "atoms_as_element_x_y_z_spin": ["Fe 0.00 0.00 0.00 3.85", "Si 1.38 1.38 1.39 0.12", "Si -1.39 1.38 -1.38 0.12", "Si 1.38 -1.39 -1.38 0.12", "Si -1.38 -1.38 1.38 0.12"]}, "spin_on_all_atoms_by_element": {"HSE06": {"Fe": 3.85, "Si": 1.15}, "DD-PBE0": {"Fe": 3.59, "Si": 1.41}, "r²SCAN": {"Fe": 3.64, "Si": 1.37}, "PBEsol": {"Fe": 3.39, "Si": 1.61}, "PBEsol on the mesh": {"Fe": 3.39, "Si": 1.6}}, "isotopes": {"⁵⁷Fe": {"I": "1/2", "γ/2π_MHz/T": 1.379, "natural_abundance_percent": 2.119, "tests_on_radicals": {"with pure d spin": {"all_electron_a_in_HSE06_MHz": -40.0, "VASP's_error_percent": {"HSE06": -3, "r²SCAN": 23, "PBEsol": 2}}}}, "²⁹Si": {"I": "1/2", "γ/2π_MHz/T": -8.465, "natural_abundance_percent": 4.6832, "tests_on_radicals": {"with s-like spin": {"all_electron_a_in_HSE06_MHz": -416, "VASP's_error_percent": {"HSE06": 1, "r²SCAN": -5, "PBEsol": 2}}, "with pure p spin": {"all_electron_a_in_HSE06_MHz": -145, "VASP's_error_percent": {"HSE06": 3, "r²SCAN": -15, "PBEsol": 8}}, "VASP's_error_in_b_in_HSE06_percent": -1}}}, "about_the_shells": "No symmetry was imposed on the runs. The approximate point group has those of the crystal's operations that keep the nearby atoms within 0.07 Å (0.2 Å in a flexible network, if its bonds match), and the main spins and their couplings within 15%, in HSE06 or on a mesh if one was run. Spins and tensors are averaged over it, since the supercell and its k-point often have less symmetry than the defect. Where they split like nuclei by more than that, the group found is too low. A shell is the nuclei of one element that lie about as far from the defect's middle and whose principal values match within about 5% of the largest, by symmetry or by chance. Its values are their mean, and its place, neighbours and axis are those of one of them. Only the defect's own atoms, those with the most spin and the most strongly coupled are given, and none that lies nearly as close to the defect's image in the next cell. The values are for one frozen structure, whose spin can be gathered on fewer atoms than ESR finds. A real centre that hops or tunnels between like distortions shows their average, and one on another of the host's sites may differ.", "approximate_point_group": "Td", "shells": [{"nucleus": "⁵⁷Fe", "count": 1, "role": "the defect's own and the one with the most spin in HSE06", "place_Å": "0.00 0.00 0.00", "neighbours": "4 Si at 2.39 Å", "spin_on_each_atom": {"HSE06": 3.848, "DD-PBE0": 3.589, "r²SCAN": 3.636, "PBEsol": 3.386, "PBEsol on the mesh": 3.394}, "spin_in_its_sphere_in_HSE06": {"s": 0.028, "p": 0.138, "d": 3.355}, "isotropic_a_MHz": {"HSE06": -6.34, "DD-PBE0": -4.69, "r²SCAN": -1.22, "PBEsol": -3.06, "PBEsol on the mesh": -3.13}, "core's_part_of_a_in_HSE06_MHz": -22.8, "axial_b_MHz": {"HSE06": 0.0, "DD-PBE0": 0.0, "r²SCAN": 0.0, "PBEsol": 0.0, "PBEsol on the mesh": 0.0}, "principal_values_in_HSE06_MHz": [-6.34, -6.34, -6.34]}, {"nucleus": "²⁹Si", "count": 4, "place_Å": "1.38 -1.39 -1.38", "from_the_nearest_atom_with_the_most_spin_Å": 2.39, "neighbours": "3 Si at 2.34 Å and 1 Fe at 2.39 Å", "spin_on_each_atom": {"HSE06": 0.118, "DD-PBE0": 0.142, "r²SCAN": 0.136, "PBEsol": 0.149, "PBEsol on the mesh": 0.138}, "spin_in_its_sphere_in_HSE06": {"s": 0.004, "p": 0.023, "d": 0.006}, "isotropic_a_MHz": {"HSE06": -8.29, "DD-PBE0": -6.96, "r²SCAN": -6.73, "PBEsol": -4.82, "PBEsol on the mesh": -6.41}, "axial_b_MHz": {"HSE06": -2.65, "DD-PBE0": -3.05, "r²SCAN": -3.03, "PBEsol": -3.05, "PBEsol on the mesh": -2.66}, "principal_values_in_HSE06_MHz": [-13.6, -5.64, -5.64], "axis_of_b_in_HSE06": "0.58 -0.58 -0.58"}, {"nucleus": "²⁹Si", "count": 12, "place_Å": "-2.73 -2.73 0.02", "from_the_nearest_atom_with_the_most_spin_Å": 3.86, "neighbours": "4 Si at 2.34 to 2.36 Å", "spin_on_each_atom": {"HSE06": 0.027, "DD-PBE0": 0.032, "r²SCAN": 0.03, "PBEsol": 0.037, "PBEsol on the mesh": 0.037}, "spin_in_its_sphere_in_HSE06": {"s": 0.002, "p": 0.007, "d": 0.002}, "isotropic_a_MHz": {"HSE06": -3.63, "DD-PBE0": -4.21, "r²SCAN": -4.75, "PBEsol": -4.8, "PBEsol on the mesh": -5.61}, "axial_b_MHz": {"HSE06": -0.67, "DD-PBE0": -0.75, "r²SCAN": -0.75, "PBEsol": -0.81, "PBEsol on the mesh": -0.78}, "principal_values_in_HSE06_MHz": [-4.97, -2.98, -2.93], "axis_of_b_in_HSE06": "0.62 0.62 0.48"}, {"nucleus": "²⁹Si", "count": 12, "place_Å": "-4.10 4.09 -1.35", "from_the_nearest_atom_with_the_most_spin_Å": 5.94, "neighbours": "4 Si at 2.35 to 2.36 Å", "spin_on_each_atom": {"HSE06": 0.017, "DD-PBE0": 0.021, "r²SCAN": 0.021, "PBEsol": 0.023, "PBEsol on the mesh": 0.023}, "spin_in_its_sphere_in_HSE06": {"s": 0.002, "p": 0.006, "d": 0.001}, "isotropic_a_MHz": {"HSE06": -3.13, "DD-PBE0": -3.51, "r²SCAN": -3.92, "PBEsol": -4.12, "PBEsol on the mesh": -4.78}, "axial_b_MHz": {"HSE06": -0.49, "DD-PBE0": -0.57, "r²SCAN": -0.57, "PBEsol": -0.62, "PBEsol on the mesh": -0.53}, "principal_values_in_HSE06_MHz": [-4.1, -2.68, -2.6], "axis_of_b_in_HSE06": "0.61 -0.61 0.51"}, {"nucleus": "²⁹Si", "count": 12, "place_Å": "5.45 5.45 0.01", "from_the_nearest_atom_with_the_most_spin_Å": 7.7, "neighbours": "4 Si at 2.35 to 2.36 Å", "spin_on_each_atom": {"HSE06": 0.007, "DD-PBE0": 0.008, "r²SCAN": 0.008, "PBEsol": 0.01, "PBEsol on the mesh": 0.011}, "spin_in_its_sphere_in_HSE06": {"s": 0.001, "p": 0.003}, "isotropic_a_MHz": {"HSE06": -0.97, "DD-PBE0": -1.09, "r²SCAN": -1.3, "PBEsol": -1.27, "PBEsol on the mesh": -1.97}, "axial_b_MHz": {"HSE06": -0.2, "DD-PBE0": -0.24, "r²SCAN": -0.24, "PBEsol": -0.29, "PBEsol on the mesh": -0.22}, "principal_values_in_HSE06_MHz": [-1.37, -0.79, -0.74], "axis_of_b_in_HSE06": "0.66 0.66 -0.36"}], "agreement_between_methods": {"about": "Each is against HSE06. The overlap is 1 − Σ|s − s′|/Σ(|s| + |s′|) over all atoms, and is 1 where their spins are the same. The counts and the mean are over the shells above that have a principal value of 5 MHz or more in HSE06, and the mean is of the changes' sizes, in the principal value whose axis lies nearest to that of HSE06's largest.", "DD-PBE0": {"overlap_of_the_atoms'_spins": 0.95, "shells_with_the_same_sign_of_a": "2 of 2", "same_strongest_shell": true, "mean_change_in_the_largest_principal_value_percent": 15}, "r²SCAN": {"overlap_of_the_atoms'_spins": 0.96, "shells_with_the_same_sign_of_a": "2 of 2", "same_strongest_shell": true, "mean_change_in_the_largest_principal_value_percent": 43}, "PBEsol": {"overlap_of_the_atoms'_spins": 0.91, "shells_with_the_same_sign_of_a": "2 of 2", "same_strongest_shell": true, "mean_change_in_the_largest_principal_value_percent": 36}}, "host_crystal": {"space_group": "Fd-3m", "primitive_cell_Å": ["0.0000 2.7221 -2.7221", "-2.7221 -2.7221 0.0000", "0.0000 2.7221 2.7221"], "supercell_matrix": [[-3, -6, -3], [-3, 0, 3], [-3, 0, -3]], "nearest_image_Å": 16.3}, "run_times": ["a rough start in PBEsol or PBEsol+U, an HSE06 relaxation, and the couplings in HSE06 and then in the three other methods, and in PBEsol on a mesh, in VASP (216 atoms): 21,787 s on 32 vCPUs (AMD EPYC).", "a rough start in PBEsol or PBEsol+U and an HSE06 relaxation of the other state, in VASP (216 atoms): 31,257 s on 32 vCPUs (AMD EPYC)."]}